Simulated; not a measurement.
{"formula": "ScNi5Sb", "space_group": "P4/mmm", "property": "optical response and colour of a metal", "method": {"name": "r²SCAN", "program": "dft", "known_error": "In our tests on 21 metals, its reflectance near 633 nm missed the measured one by 4 percentage points in the median, but by 19 to 28 in copper, TiN and AuAl₂, and in an earlier test by 38 in VN."}, "notes": ["The spectrum is that of independent particles, without local fields or spin–orbit coupling. The free electrons' damping isn't calculated, but taken as 0.1 eV. The transitions between bands are smeared by 0.1 eV, and their lifetimes, which would smooth peaks and dips, are left out.", "A reflectance is a flat surface's at normal incidence, and the colour is that of its mirror reflection in daylight. They and ε are means over polarisations. The film is free-standing and has that mean ε, and the sunlight is AM1.5G. The sphere is far smaller than the wavelength, and a value for a range is a mean over photon energy.", "The lowest plasmon is taken as the first energy at which ε₁ rises through zero with an ε₂ under 2, or under 5 if that zero is sharp. The strongest peak of energy loss can lie far higher. Over 8 eV ε₁ often grazes zero, so the plasmon can be many eV wide, and another zero could have counted. Its energy hasn't been tested against measurement."], "structure": {"cell": {"a": 3.694, "c": 7.072}, "sites": [["Sc", "1a", 0, 0, 0], ["Ni", "1c", 0.5, 0.5, 0], ["Ni", "4i", 0, 0.5, 0.2571], ["Sb", "1d", 0.5, 0.5, 0.5]], "relaxed_in": "r²SCAN", "starting_structure": "a guess, made by putting other elements into a known structure and scaling its cell"}, "values": {"unscreened_plasma_energy_of_free_electrons_eV": 2.47, "least_unscreened_plasma_energy_over_polarisations_eV": 2.26, "polarisation_of_plasmon_and_onset": "along c", "lowest_plasmon_eV": 14.26, "interband_onset_eV": null, "reflectance_percent": {"450 nm": 57, "550 nm": 62, "633 nm": 68, "650 nm": 68}, "permittivity_at_633_nm": {"ε1": -13, "ε2": 30}, "interband_ε2": {"0.5 eV": 18, "0.75 eV": 57, "1 eV": 49, "1.25 eV": 57, "1.5 eV": 50, "2 eV": 27, "3 eV": 13, "5 eV": 7.5}, "plasmonic_quality_−ε1/ε2_at_633_nm": 0.43, "colour_CIELAB": {"L*": 83, "a*": 2, "b*": 5, "C*": 5}, "sunlight_absorbed_by_an_opaque_piece_percent": 37, "daylight_through_a_10_nm_film_percent": 19, "width_of_hyperbolic_range_eV": 0.0, "absorption_of_a_small_sphere_in_water_um2_per_um3": {"400 to 700 nm": 15, "700 to 1350 nm": 2.8}, "mean_interband_ε2_from_800_to_2500_nm": 50}, "ground_state": {"method": "r²SCAN", "program": "dft", "energy_above_hull_meV_per_atom": 209, "magnetic_order": "none"}, "notes_on_the_results": {"notes": ["The free electrons' plasma energy is 2.47 eV (2.3 across c and 2.8 along c). The plasmon is given for light polarised along c, where the crystal conducts best. That polarisation's ε₁ first rises through zero at 0.32 eV, but with an ε₂ of 24 that is too damped to count as a plasmon. The lowest zero that is sharp, or has little loss, is the plasmon at 14.26 eV.", "Up to 8 eV, the mean ε₂ of the transitions between bands has a local peak of 62 at 1.4 eV. For light polarised along c, the ε₂ of the transitions between bands is already over 1 at 0.3 eV, the lowest energy that is looked at, so no onset is given. A clear window, in which it stays under 1 just above the plasmon, is looked for only where the plasmon lies under 5 eV.", "At 633 nm, depending on the polarisation, it reflects 66% across c and 72% along c, a contrast of 7 points by the unrounded values.", "The absorption of a small sphere of it in water has no strong, clear peak between 0.5 and 5 eV, but rises to 70 μm² per μm³ by 5 eV. The sphere's plasmon needs ε₁ near −3.5 and a small ε₂.", "From 3.46 eV to 3.67 eV, ε₁ is negative for one polarisation and positive for another, and that is the widest of several such stretches. But to count as hyperbolic it has to be larger in size than ε₂ in both, and no such range is 0.05 eV wide. Within that stretch it comes nearest at 3.56 eV, where ε is −1.2 + 9.8i across c and 0.72 + 11i along c."]}, "run_times": {"this_property": ["r²SCAN single point with independent-particle optics (7 atoms, 576 k-points, 120 bands, k·p interpolation between the k-points): 1.7 min on 4 vCPUs (AMD EPYC)."]}}